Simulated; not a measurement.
{"formula": "Tl2Sn2S3", "space_group": "C2/c", "property": "dielectric response", "method": {"name": "r²SCAN perturbation theory for the field, and r²SCAN+rVV10 finite displacements for the vibrations, at 0 K", "program": "dft", "known_error": "In our tests against measurements, in r²SCAN, electronic permittivities of main-group and closed-shell compounds were typically 4% too high (65 crystals), and static ones over 40 were from 6 to 130% too high, the largest worst (8, mostly measured at room temperature)."}, "notes": ["In our tests on crystals that have gaps under 1.5 eV and no Pb or Bi, the electronic permittivity was up to 40% off.", "The indices and the reflectance, at normal incidence, hold well below the gap and above the vibrations, and the polarisability is by Clausius and Mossotti's relation. A single permittivity is a mean over directions, and the single index and the reflectance follow from the mean electronic permittivity. The principal indices are listed lowest first, and the birefringence is their spread.", "Tensors have x along a and y in the plane of a and b, and a Born tensor is that of the atom at its site's listed position, with a row for each direction of the field. An element's sites are numbered in the structure's order.", "The listed frequencies are harmonic, at Γ and transverse, with each degenerate set given once. Stability away from Γ wasn't calculated.", "The values leave out spin–orbit coupling.", "The remaining notes are on the crystal's structure and ground state.", "Without spin–orbit coupling, a narrow gap in r²SCAN+rVV10 of a compound of Sb, Te, Hg or Tl can be too wide as well as too narrow."], "caution": "Some of these results are doubtful; see the notes after them.", "structure": {"cell": {"a": 14.218, "b": 7.952, "c": 7.044, "beta": 106.02}, "sites": [["Tl", "8f", 0.1181, 0.1061, 0.015], ["Sn", "8f", 0.1202, 0.369, 0.4569], ["S", "4e", 0, 0.5877, 0.25], ["S", "8f", 0.2262, 0.4186, 0.1874]], "relaxed_in": "r²SCAN+rVV10", "starting_structure": "a calculated one from the Materials Project"}, "values": {"static_permittivity": 108, "electronic_permittivity": 10.5, "ionic_permittivity": 97.5, "refractive_index": 3.24, "principal_refractive_indices": [3.138, 3.151, 3.423], "birefringence": 0.285, "reflectance_below_the_gap": 0.279, "electronic_polarisability_Å3_per_formula_unit": 34.7, "static_permittivity_tensor": [[159, 0, -131], [0, 21.2, 0], [-131, 0, 143]], "electronic_permittivity_tensor": [[11.0, 0, -0.9], [0, 9.93, 0], [-0.9, 0, 10.5]], "born_charges_e": [{"site": "Tl", "mean": 2.18, "tensor": [[2.3, -0.48, 0.19], [-0.33, 2.47, -0.11], [0.06, -0.08, 1.76]]}, {"site": "Sn", "mean": 2.93, "tensor": [[3.32, -0.35, -0.82], [-0.14, 1.76, -0.05], [-0.66, 0.1, 3.7]]}, {"site": "S1", "mean": -3.51, "tensor": [[-3.95, 0, 0.16], [0, -2.77, 0], [0.26, 0, -3.81]]}, {"site": "S2", "mean": -3.35, "tensor": [[-3.65, -0.38, 0.56], [-0.31, -2.85, 0.06], [0.47, 0.69, -3.56]]}], "infrared_active_frequencies_cm-1": [28, 41, 43, 48, 55, 59, 67, 70, 105, 110, 154, 162, 196, 205, 227, 254, 277, 285], "permittivity_that_each_adds": [67.2, 0.13, 2.84, 0.01, 0.3, 13.3, 1.91, 6.1, 0.95, 0.02, 1.15, 0.74, 1.18, 0.15, 0.98, 0.07, 0.44, 0.04], "other_optical_frequencies_cm-1": [33, 34, 36, 42, 46, 47, 56, 59, 77, 84, 87, 101, 166, 167, 176, 197, 216, 240, 249, 259, 289], "highest_polar_longitudinal_frequency_cm-1": 300}, "ground_state": {"method": "r²SCAN+rVV10", "program": "dft", "energy_above_hull_meV_per_atom": 0, "magnetic_order": "none"}, "notes_on_the_results": {"notes": ["The least direct gap is only 1.10 eV in r²SCAN+rVV10, whose gaps are usually too narrow, so the electronic permittivity and the figures that grow with it may be too large. In our tests r²SCAN's ε∞ was 7% above measurement in GaAs, but 29% in Cu₂O, whose band edge has d states.", "Of the 97.5 that the ions add to the mean permittivity, 67.2 comes from the vibration at 28 cm⁻¹ (kinetic energy 61% Tl, 24% S and 15% Sn) and 13.3 from that at 59 cm⁻¹ (48% S, 38% Tl and 14% Sn). The polar vibrations' mean frequency, weighted by what each adds and taken over inverse squares, is 32 cm⁻¹.", "The lowest optical vibration's kinetic energy is 61% Tl, 24% S and 15% Sn, and the highest one's 86% S and 13% Sn.", "The structure's symmetry forbids piezoelectricity."]}, "run_times": {"this_property": ["r²SCAN+rVV10 finite-difference Γ-point phonons with their ground state, 2 runs (14 atoms): 2.7 min (72 k-points) and 5.2 min (245 k-points) on 16 vCPUs (AMD EPYC).", "r²SCAN DFPT permittivity and Born charges with their ground state (14 atoms, 72 k-points, 252-point k-mesh for the density and further k-points of its own for the field's response): 2.4 min on 16 vCPUs (AMD EPYC).", "Together these used 2.7 vCPU-hours."]}}